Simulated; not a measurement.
{"formula": "Co2RuIr9", "space_group": "P4/mmm", "property": "Mössbauer parameters", "of": {"nucleus": "193Ir"}, "method": {"name": "r²SCAN", "program": "dft", "known_error": "These runs use the DFT code's usual PAW data, as the ground state did."}, "notes": ["The hyperfine field rests on the calculated magnetic order, leaves out its orbital and dipolar parts, which can be as large, and isn't given as a value. It has hardly been tested at this nucleus, and may be several times off.", "Spin–orbit coupling is left out, which can move the gradients at and beside Ir. In our tests it moved some heavy elements' by next to nothing, and Bi's in Bi₂Se₃ by over half.", "The gradients are those of the magnetic state, whose order, uneven filling of the orbitals or slight distortion can give a site a gradient or an asymmetry that the structure's symmetry forbids.", "A range runs over a site's atoms, which the magnetic state makes differ.", "The remaining notes are on the crystal's structure and ground state.", "r²SCAN puts the magnetic metals Cr, Fe and Co too low in energy beside many of their compounds, so one that has been made can seem unstable, most of all where that element is among its competing phases.", "r²SCAN can give a metal moments that are too large, or that the real one lacks, and can choose the wrong order."], "caution": "Some of these results are doubtful; see the notes after them.", "values": {"sites": {"Ir1": {"isomer_shift_mm_per_s": 0.53, "quadrupole_splitting_mm_per_s": -0.13, "contact_hyperfine_field_T": null}, "Ir2": {"isomer_shift_mm_per_s": {"from": 0.41, "to": 0.47}, "quadrupole_splitting_mm_per_s": {"from": -1.72, "to": -1.24}, "Vzz_1e21_V_per_m2": {"from": -11.1, "to": -8.0}, "asymmetry": {"from": 0.1, "to": 0.23}, "Vzz_axis": "at right angles to c", "contact_hyperfine_field_T": null}, "Ir3": {"isomer_shift_mm_per_s": 0.38, "quadrupole_splitting_mm_per_s": -1.25, "Vzz_1e21_V_per_m2": -8.1, "asymmetry": 0.1, "Vzz_axis": "along c", "contact_hyperfine_field_T": null}, "Ir4": {"isomer_shift_mm_per_s": 0.41, "quadrupole_splitting_mm_per_s": {"from": -0.81, "to": -0.71}, "Vzz_1e21_V_per_m2": {"from": -5.22, "to": -4.58}, "asymmetry": {"from": 0.08, "to": 0.16}, "Vzz_axis": "at right angles to c", "contact_hyperfine_field_T": null}}, "mean_isomer_shift_mm_per_s": 0.43}, "structure": {"cell": {"a": 3.798, "c": 11.404}, "sites": [["Co", "2g", 0, 0, 0.3383], ["Ru", "1a", 0, 0, 0], ["Ir", "1c", 0.5, 0.5, 0], ["Ir", "2e", 0, 0.5, 0.5], ["Ir", "2h", 0.5, 0.5, 0.3334], ["Ir", "4i", 0, 0.5, 0.1673]], "relaxed_in": "r²SCAN", "starting_structure": "a calculated one from the Alexandria database"}, "ground_state": {"method": "r²SCAN", "program": "dft", "energy_above_hull_meV_per_atom": 26, "magnetic_order": "antiferromagnetic"}, "notes_on_the_results": {"notes": ["The parameters are for atoms at rest. Velocities are for the γ ray of 73 keV. The splitting has the sign of eQVzz, for the ground level's tabulated quadrupole moment Q of +751 mb (Stone, IAEA, INDC(NDS)-0833, 2021). A site's number counts its element's sites in the structure's order.", "At Ir1, a coarser mesh of k-points changes the quadrupole splitting by 0.08 mm/s.", "So its gradient, in 10²¹ V/m², isn't given as a value: Vzz = −0.78 along c and η = 0.58.", "At Ir1 the calculation gives a contact hyperfine field of zero.", "At Ir2 the calculation gives a contact hyperfine field of zero.", "At Ir3 the calculation gives a contact hyperfine field of zero.", "At Ir4 the calculation gives a contact hyperfine field of size 0.0 to 4.7 T.", "By Löwdin's projections in the DFT code, Ir2's d orbitals hold 7.92 electrons, and dxy + dx²−y² − (dxz + dyz)/2 − dz² is +0.03, with z along the axis of Vzz; Ir3's d orbitals hold 7.92 electrons, and dxy + dx²−y² − (dxz + dyz)/2 − dz² is +0.07, with z along the axis of Vzz; Ir4's d orbitals hold 7.88 electrons, and dxy + dx²−y² − (dxz + dyz)/2 − dz² is +0.04, with z along the axis of Vzz. These counts move charge from anions to cations, so they compare only between sites with like neighbours, and to about 0.03 electron. A positive imbalance makes Vzz more positive, but uneven p orbitals, which aren't counted, often outweigh it.", "The isomer shift is against Ir metal, from the density at the nucleus by a straight line that is fitted to the measured shifts of 7 sites. So few sites make the known error itself unsure, and five of them are complex ions, which we calculated in salts of our own choice."]}, "run_times": {"this_property": ["r²SCAN single point with electric field gradients (24 atoms, 576 k-points, spin-polarised): 8.3 min on 16 vCPUs (Intel Xeon).", "r²SCAN single point with electric field gradients on a coarser k-mesh as a check (24 atoms, 320 k-points, spin-polarised): 3.5 min on 16 vCPUs (Intel Xeon).", "r²SCAN single point (24 atoms, 400 k-points, spin-polarised): 2.3 min on 16 vCPUs (AMD EPYC).", "Together these used 3.8 vCPU-hours."]}}